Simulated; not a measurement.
{"formula": "ScPt3Si2", "space_group": "C2/m", "property": "relaxed structure and formation energy", "method": {"name": "r²SCAN", "program": "our DFT code", "known_error": "On alloys and other crystals with few anions or none in our tests, it missed measured formation enthalpies by 0.05 eV per atom and volumes by 1.5% on average. Its competing phases and elements may have used any of our builds. Put on one zero, their energies agreed within 0.13 meV per atom in nine of ten, but about one magnetic run in fifty ended in another state."}, "notes": ["The values with spin–orbit coupling rest on a further run, with no atom moved. All the others leave it out. In our tests on six compounds, our DFT code and VASP differed by 0.01 eV per atom on average in the coupling's effect on the formation energy.", "The hull is built from a list of measured and predicted phases of these elements, in the same method. Most of those were relaxed by a learned potential and then loosely by DFT, which in a few left the potential's cell as it was.", "In our tests the cohesive energies of 22 transition metals missed by 0.4 eV per atom on average, and a compound carries its elements' errors in proportion.", "The states at the Fermi level are averaged over about 0.1 eV.", "A label such as Sc1 counts that element's sites, in the structure's order.", "The formation energy is relative to hcp Sc (ferromagnetic in r²SCAN, unlike the real metal; the moments lower that metal by about 40 meV per Sc atom), fcc Pt and diamond Si.", "Our list of phases has no other structure of this formula, so none was compared."], "values": {"formation_energy_eV_per_atom": -1.009, "energy_above_hull_meV_per_atom": 52, "cohesive_energy_eV_per_atom": 6.08, "band_gap_eV": 0.0, "states_at_fermi_level_per_eV_per_atom": 0.41, "unenhanced_sommerfeld_coefficient_mJ_per_K2_per_mol_of_atoms": 0.97, "density_g_per_cm3": 11.86, "volume_Å3_per_atom": 16.01, "magnetic_order": "none", "formation_energy_with_spin_orbit_eV_per_atom": -0.986, "band_gap_with_spin_orbit_eV": 0.0, "states_at_fermi_level_with_spin_orbit_per_eV_per_atom": 0.4, "dimensions_of_bonding": 3, "is_polar": false, "nearest_neighbours_Å": {"Pt–Si": 2.3, "Sc–Pt": 2.87, "Sc–Si": 2.92}, "neighbours": {"Sc1": "6 Pt (4 at 2.87 and 2 at 3.01 Å) and 6 Si (2 at 3.05 and 4 at 3.11 Å)", "Sc2": "6 Si (2 at 2.92, 2 at 2.98 and 2 at 3.19 Å) and 9 Pt at 2.97 to 3.49 Å", "Pt1": "4 Si (2 at 2.41 and 2 at 2.60 Å), 4 Pt at 2.77 Å and 4 Sc at 3.21 Å", "Pt2": "4 Si (2 at 2.36 and 2 at 2.60 Å), 5 Pt (2 at 2.77, 2 at 2.83 and 1 at 2.92 Å) and 3 Sc (1 at 2.97, 1 at 3.01 and 1 at 3.48 Å)", "Pt3": "4 Si (1 at 2.31, 1 at 2.37 and 2 at 2.57 Å), 5 Pt (2 at 2.89, 1 at 2.92 and 2 at 2.96 Å) and 2 Sc at 3.00 Å", "Pt4": "4 Si (1 at 2.30, 1 at 2.38 and 2 at 2.55 Å), 3 Pt (1 at 2.76 and 2 at 2.96 Å) and 2 Sc at 3.15 Å", "Pt5": "4 Si (1 at 2.48, 2 at 2.52 and 1 at 2.61 Å), 5 Pt (1 at 2.76, 2 at 2.83 and 2 at 2.96 Å) and 2 Sc at 2.87 Å", "Si1": "6 Pt at 2.37 to 2.55 Å and 3 Sc (1 at 3.05 and 2 at 3.19 Å)", "Si2": "7 Pt at 2.31 to 2.60 Å and 2 Sc at 2.98 Å", "Si3": "5 Pt at 2.30 to 2.61 Å, 4 Sc (2 at 2.92 and 2 at 3.11 Å) and 1 Si at 3.09 Å"}, "shortest_distances_of_other_pairs_Å": {"Sc–Sc": 3.86}, "lowest_mixture_of_other_formulas": [{"formula": "Sc5Pt9Si7", "space_group": "P-6", "share_of_atoms": 0.7, "formation_energy_eV_per_atom": -1.187, "structure_is_from": "the Materials Project"}, {"formula": "Pt2Si", "space_group": "I4/mmm", "share_of_atoms": 0.3, "formation_energy_eV_per_atom": -0.769, "structure_is_from": "the Materials Project"}], "energy_above_that_mixture_meV_per_atom": 52}, "structure": {"cell": {"a": 16.068, "b": 3.864, "c": 9.732, "beta": 107.45}, "sites": [["Sc", "2a", 0, 0, 0], ["Sc", "4i", 0.151, 0, 0.6867], ["Pt", "2d", 0, 0.5, 0.5], ["Pt", "4i", 0.0355, 0, 0.322], ["Pt", "4i", 0.225, 0, 0.3841], ["Pt", "4i", 0.3226, 0, 0.0474], ["Pt", "4i", 0.3888, 0, 0.816], ["Si", "4i", 0.1978, 0, 0.1306], ["Si", "4i", 0.3621, 0, 0.5513], ["Si", "4i", 0.4568, 0, 0.2198]], "relaxed_in": "r²SCAN", "before_relaxation": {"source": "a calculated one from the Alexandria database", "space_group": "C2/m", "cell": {"a": 16.194, "b": 3.878, "c": 9.795, "beta": 107.42}, "sites": [["Sc", "2a", 0, 0, 0], ["Sc", "4i", 0.1503, 0, 0.6846], ["Pt", "2d", 0, 0.5, 0.5], ["Pt", "4i", 0.0355, 0, 0.322], ["Pt", "4i", 0.2248, 0, 0.3841], ["Pt", "4i", 0.3225, 0, 0.0476], ["Pt", "4i", 0.3888, 0, 0.8164], ["Si", "4i", 0.1975, 0, 0.1303], ["Si", "4i", 0.3622, 0, 0.5508], ["Si", "4i", 0.4565, 0, 0.2192]]}}, "notes_on_the_results": {"notes": ["DFT reaches this structure both by itself and after a learned potential has taken the relaxation's first steps. No distortion of lower symmetry was looked for, except any that an order of spins or orbitals brings, so the crystal may be unstable against one.", "No lower state came from starting with parallel or opposed spins."]}, "run_times": {"relaxation_and_ground_state": ["The learned potential PET-MAD, first guess at the structure, which DFT may not use (18 atoms): 15 s on 4 vCPUs (AMD EPYC).", "Our DFT code, r²SCAN single point, 2 runs (18 atoms, 36 k-points, spin-polarised): 26 to 27 s each on 4 vCPUs (AMD EPYC).", "Our DFT code, r²SCAN single point, 12 runs: from 5 s (18 atoms, 120 k-points, light settings) to 36 s (36 atoms, 72 k-points, spin-polarised, light settings) on 16 vCPUs, summing to 4.0 min.", "Our DFT code, r²SCAN relaxation, 2 runs (18 atoms): 10 s (60 k-points, 4 steps) and 26 s (144 k-points, 7 steps) on 16 vCPUs (AMD EPYC).", "Our DFT code, r²SCAN single point with band energies (18 atoms, 180 k-points, bands at 277 k-points): 31 s on 16 vCPUs (AMD EPYC).", "Our DFT code, r²SCAN single point with density of states (18 atoms, 60 k-points, 480-point k-mesh for the density of states): 19 s on 16 vCPUs (AMD EPYC).", "Our DFT code, r²SCAN+SOC single point with density of states (18 atoms, 60 k-points, 480-point k-mesh for the density of states): 46 s on 16 vCPUs (AMD EPYC).", "Together these used 1.7 vCPU-hours."]}}